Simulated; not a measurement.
{"formula": "HfTiO4", "space_group": "P2/c", "property": "point defect", "of": {"defect": "F on O's site", "site": ["O", "4g", 0.2377, 0.0764, 0.5902]}, "method": {"name": "r²SCAN supercell at one k-point, searched from several starting structures in PBEsol, corrected for its size, and set against HSE06's band edges", "program": "VASP 6.6.1, with our DFT code for the band edges and the permittivity, and pydefect 0.10.1 for the correction", "known_error": "Twenty donors' levels were 0.15 eV from measured ones on average, but the seven deeper than 0.1 eV were 0.4 off and the worst 1.4; formation energies were 0.5 eV off for Schottky and Frenkel pairs, nearly all in halides, and a like calculation of neutral oxygen vacancies was 0.8 eV off."}, "notes": ["Charges from +1 to −1 were calculated, in a supercell of 96 atoms whose images lie 10.3 Å apart. There, at one mean-value k-point, away from Γ, VASP relaxed eleven defect structures with PBEsol, and then, with r²SCAN, the best at each charge that the defect held. A relaxation stops, often at its first step in the second functional, once it is predicted to gain under 4 meV more in the first or 8 meV in the second, and that gain is counted. One that runs out of steps may have up to 50 meV left. The size correction (after Kumagai and Oba) uses a static permittivity of 19 to 44 by axis. Of two sites it is on the one that is lowest at a charge of +1, by 0.23 eV in PBEsol. Its other charges were started only there, and on another site its levels may differ.", "Only the nearest neighbours are listed, so longer bonds may be left out. In such a compound of Ti, HSE06's gap may be too wide as well as too narrow, and the levels' depths err with it. The edges' error also passes into the formation energies of charged states, and of those with a shallow or localised carrier.", "The remaining notes are on the crystal's structure and ground state.", "In a wide-gap oxide of Ti, V, Nb, Ta, Mo or W, the gap in r²SCAN is typically 0 to 15% below the measured edge of absorption, by our tests."], "caution": "Some of these results are doubtful; see the notes after them.", "structure": {"cell": {"a": 4.884, "b": 5.163, "c": 5.021, "beta": 97}, "sites": [["Hf", "2e", 0, 0.2369, 0.25], ["Ti", "2f", 0.5, 0.6971, 0.25], ["O", "4g", 0.2377, 0.0764, 0.5902], ["O", "4g", 0.2544, 0.4355, 0.9944]], "relaxed_in": "r²SCAN", "starting_structure": "a calculated one from the Alexandria database"}, "values": {"host_band_gap_eV": 4.83, "stable_charges": [1, 0], "further_charges_may_be_stable": true, "transition_levels": [{"charges": "+1/0", "above_valence_band_eV": 3.86, "below_conduction_band_eV": 0.97, "kind": "electron localised at the defect"}], "formation_energy_with_fermi_level_at_valence_band_top_eV": {"+1": -3.54, "0": 0.32}, "formation_energy_with_fermi_level_in_mid_gap_eV": -1.12, "growth_for_these_energies": {"favours_the_defect": "most", "chemical_potentials_from_elements_at_0_K_eV": {"F": -4.13, "O": -3.78}, "in_equilibrium_with": ["the phases into which the crystal would decompose, in its place", "solid TiO₂ from the Materials Project", "solid Ti₃O₅F (structure by analogy)"]}, "unpaired_electrons": {"+1": 0, "0": 1}, "capture_of_a_carrier": {"charge_before": 0, "captures": "hole", "zero_phonon_line_eV": 3.86, "relaxation_energy_eV": 0.83, "mean_phonon_energy_meV": 74, "huang_rhys_factor": 11.3, "classical_barrier_to_nonradiative_capture_eV": 2.76, "emission_peak_if_radiative_eV": 3.03, "emission_width_at_300_K_eV": 0.62}}, "ground_state": {"method": "r²SCAN", "program": "our DFT code", "energy_above_hull_meV_per_atom": 17, "magnetic_order": "none"}, "notes_on_the_results": {"notes": ["Aligned by the mean electrostatic potential, HSE06's valence-band top lies 0.69 eV below r²SCAN's, and its conduction-band bottom 0.63 eV above r²SCAN's, whose gap is 3.51 eV with the supercell's settings. These values leave out spin–orbit coupling, which hardly changes the ground state's gap. Unless it is said below, a deep level stays put while those edges move, so its depth changes by that edge's shift.", "At the level (+1/0) the electron is localised on a single Ti (one with 1 F and 5 O neighbours). Its energy is taken from the orbital that it fills, in the distorted cell with that orbital empty, since r²SCAN would spread it out, and moves with the conduction-band bottom from r²SCAN to HSE06. It isn't known whether the defect can turn negative, since no starting structure put a second electron into the first one's distortion.", "At a charge of +1, it has 1 Ti at 2.03 Å, 2 Hf at 2.22 to 2.32 Å and 1 O at 2.47 Å, where O had 1 Ti at 1.84 Å, 2 Hf at 2.11 to 2.20 Å and 1 O at 2.51 Å. At a charge of 0 the defect has the localised electron. 86% of its orbital is on one Ti. The Ti's 5 bonds to O, of 1.82 to 2.12 Å, lengthen by between 0.03 and 0.13 Å, and its bond to F, of 2.03 Å, shortens by 0.02 Å.", "These energies put the crystal 17 meV per atom above its competing phases of other formulas, which is within the functional's error, so it is taken as level with them, which narrows the chemical potentials' range or fixes them.", "At a charge of 0 the defect can capture a hole from the valence-band top, which frees 3.86 eV. The atoms then move, by 1.9 amu^½ Å in mass-weighted distance, and give 0.83 eV to phonons, so the emission peaks at 3.03 eV. Of that relaxation, 0.26 eV is the correction for the cell's size, mostly for the ions' polarisation beyond it. The motion and its forces are only those within the cell. By the forces that set off that motion, the phonons' mean energy is 74 meV, and so the Huang–Rhys factor is 11. That makes the band 0.58 eV wide at half its height in the cold, and 0.62 eV at 300 K. The two states' parabolas cross 2.8 eV up, which is the classical barrier to capture without light. Any error in HSE06's gap passes into these energies. Stiff modes rule the phonons' mean energy, so the Huang–Rhys factor is a lower bound. The hole is taken from its band's edge, though by this method it first traps itself in this crystal, by 0.46 eV, which would lower the zero-phonon line by as much. In our tests in GaN, this method's emission peaks were 0.15 to 0.9 eV too low.", "At a charge of −1 the extra electrons spread widely from each of the search's usual starting structures that settled in PBEsol, whose conduction band lies too low. So four distorted starting structures were relaxed again at a k-point where that band lies 0.10 eV higher. None gave a settled structure with those electrons localised in the gap. A DX centre isn't ruled out.", "By this method an electron also traps itself in the perfect crystal, by 0.55 eV, so no more than the rest of its depth binds it to the defect.", "F₂ and O₂ are taken as no richer than at 1000 K and 1 bar, and all else is at 0 K. With the Fermi level less than 3.54 eV above the valence-band top its energy is below zero, so it would form until it had pushed the Fermi level back."]}, "run_times": {"this_property": ["Our DFT code, r²SCAN single point (12 atoms, 90 k-points): 10 s on 4 vCPUs (AMD EPYC).", "Our DFT code, HSE06 single point with band energies (12 atoms, 40 k-points, bands at 5 k-points): 46 s on 16 vCPUs (AMD EPYC).", "Our DFT code, r²SCAN single point with band energies (12 atoms, 160 k-points, bands at 4 k-points): 12 s on 4 vCPUs (AMD EPYC).", "Our DFT code, r²SCAN DFPT Γ-point phonons, permittivity and Born charges with their ground state (12 atoms, 90 k-points, further k-points of its own for the field's response): 23 s on 16 vCPUs (AMD EPYC).", "pydefect, finite-size charge corrections, 13 runs: 2 to 4 s each on 4 vCPUs, summing to 32 s.", "Its runs, timed or not, include those on the perfect crystal, and any on an element, but not those behind its hull of competing phases."]}}